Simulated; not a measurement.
{"formula": "Mg3Pd4In", "space_group": "I4/mmm", "property": "plasma frequency and Fermi velocity", "method": {"name": "r²SCAN", "program": "The DFT code and BoltzTraP2 26.3.1", "known_error": "In our tests on 28 metals, its plasma frequencies missed the measured ones by 13% in the median and were mostly too high, most of all in the magnets Fe and FeSn, at 1.7 and 2.6 times the measured."}, "notes": ["BoltzTraP2 interpolated the bands from 2616 irreducible k-points. The sums over the Fermi surface are at 300 K, without spin–orbit coupling. The plasma frequency is Drude's, unscreened. All electrons are taken to have one mean free path λ, which isn't calculated. Correlations that make electrons heavier are left out."], "structure": {"cell": {"a": 4.498, "c": 12.781}, "sites": [["Mg", "2a", 0, 0, 0], ["Mg", "4e", 0, 0, 0.2493], ["Pd", "8g", 0, 0.5, 0.1267], ["In", "2b", 0, 0, 0.5]], "relaxed_in": "r²SCAN", "starting_structure": "a calculated one from the Alexandria database"}, "values": {"plasma_frequency_eV": 7.31, "rms_fermi_velocity_1e5_m_per_s": 9.47, "resistivity_times_mean_free_path_1e-16_ohm_m2": 8.98, "lowest_plasma_frequency_eV": 7.27, "highest_plasma_frequency_eV": 7.38, "resistivity_times_mean_free_path_along_best_axis_1e-16_ohm_m2": 8.85, "resistivity_times_mean_free_path_along_worst_axis_1e-16_ohm_m2": 9.24}, "ground_state": {"method": "r²SCAN", "program": "dft", "energy_above_hull_meV_per_atom": 4, "magnetic_order": "none"}, "notes_on_the_results": {"notes": ["The plasma frequency is 7.27 eV in the ab plane and 7.38 along c, with a root mean square of 7.31. On their own k-mesh, these sums have 0.37 states per eV and atom at the Fermi level.", "The resistivity times λ is 8.85 × 10⁻¹⁶ Ω m² in the ab plane and 9.24 along c, with a harmonic mean of 8.98."]}, "run_times": {"this_property": ["r²SCAN single point with band energies, 2 runs (8 atoms, 400 k-points): 14 s (bands at 65 k-points) and 18 s (bands at 161 k-points) on 4 vCPUs (AMD EPYC).", "r²SCAN single point with band energies, 8 runs (8 atoms, 400 k-points): from 8 s (bands at 387 k-points) to 21 s (bands at 1,308 k-points) on 16 vCPUs (AMD EPYC), summing to 2.0 min.", "BoltzTraP2, band interpolation and Boltzmann transport, 5 runs (8 atoms, 6 bands): from 12 s (65 irreducible k-points) to 83 s (2,616 irreducible k-points) on 4 vCPUs (AMD EPYC), summing to 2.6 min.", "Together these used 46 vCPU-minutes."]}}